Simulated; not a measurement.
{"material": "amorphous Hf₀.₈Si₀.₂O₁.₄₅N₀.₃₆ on monolayer MoTe₂", "family": "amorphous insulators on monolayer channels", "design": {"channel": "MoTe2", "host": "Hf", "guest": "Si", "share": 0.2, "nitrogen": 0.2}, "what": "one periodic stack of amorphous Hf₀.₈Si₀.₂O₁.₄₅N₀.₃₆ and monolayer MoTe₂, with two interfaces", "formula": "Hf40Mo12H8N18O77Si10Te24", "method": "A stack is periodic, with one perfect trigonal prismatic sheet of 12 formula units between the two faces of a film of the insulator. The film was melted and quenched alone by the learned potential PET-MAD, with every mass set to 25 u, and four hydrogens on each face, which extra anions balance (two H₂O in an oxide). Restraints kept it within 21 Å, the anions apart, and each hydrogen on an anion near its face. That potential, with D3's dispersion, laid the sheet on the film and set the stack's height. Then r²SCAN+rVV10 relaxed its atoms for up to about eight steps at Γ, and r²SCAN at one other k-point lined up the sheet and the film's middle by the potentials at their atoms. The insulator's edges are medians over 6 cells of the glass alone, which PET-MAD quenched and r²SCAN relaxed. They are from PBE0 with 1/ε∞ of exact exchange, in one snapshot of PET-MAD's zero-point and 300 K vibrations. The sheet is cut from the 2H crystal, as r²SCAN+rVV10 relaxes that. Its edges are the free sheet's in HSE06, each moved as spin–orbit coupling moves r²SCAN's. The code is our DFT code, but for the crystal, the spin–orbit shifts and the glass's ε∞, which are VASP's.", "check_against_measurements": {"summary": "This method failed its check, against 20 barriers for holes by photoemission on MoS₂ and WS₂ of one or more layers. A change of insulator was 1.31 eV off (root mean square), where 0.5 was allowed and predicting no change gives 1.28. The values were 1.0 eV off, and the worst, one each of TiO₂ and ZnO, 2.5 eV. Three changes of channel on silica were 0.95 eV off, against 0.57. Six conduction edges by internal photoemission were from 0.4 eV too low to 1.4 eV too high. These figures are from before hydrogen was tethered to the anions in the melt. The channel's gap, which the barrier for electrons subtracts, is unchecked, as are the density, the permittivity and the bonds.", "properties": {}}, "caveats": ["The barriers rest on the dipoles of the film's faces, which the potential and the assumed amount of hydrogen set, and the standard errors leave that out. The potential feels no long-range field, and nothing keeps a film unpolarised. So a stack's barriers are for the film's middle, between faces whose own can differ by 2 eV. An insulator that is grown on a sheet may meet it quite differently, and its screening of the sheet's gap isn't included.", "A stack has a gap if r²SCAN gives it over 0.3 eV at its one k-point. The others are averaged in, and the mean is unsound if they are the majority.", "By our own rule, a cell is partly crystallised if its cations' strongest Bragg peak is over half a perfect crystal's. Glassy ones have 0.15 to 0.4 of it, and some lie between.", "The hybrid's gaps of these glasses can miss those of real films by about 2 eV either way. Silica's is 9.9 eV against a measured 8.9 (Afanas'ev and Stesmans, 2000).", "The quick quench leaves defects in some films, such as molecules of water, or silicon with under four anions."], "this_stack": {"electron_barrier_ev": 1.351, "hole_barrier_ev": 2.566, "r2scan_gap_at_one_k_point_ev": 1.513}, "mean_of_all_stacks": {"electron_barrier_ev": 1.583, "hole_barrier_ev": 2.334, "percent_with_a_gap": 100.0}, "partly_crystallised": false, "strongest_bragg_peak_of_the_cations": 0.181, "closest_pair_across_without_hydrogen": {"atoms": "Te–O", "angstrom": 2.97}, "hydrogens_on_no_anion": 0, "oxygens_with_two_or_more_hydrogens": 1, "silicons_with_under_four_anions": 0, "quench_ps": 14.1, "structure_from_learned_potential": {"lattice_angstrom": [[12.271, 0.0, 0.0], [-6.135, 10.627, 0.0], [0.0, 0.0, 25.129]], "sites_fractional": [["Mo", 0.1815, 0.6511, 0.0702], ["Te", 0.8485, 0.3205, 0.9985], ["Te", 0.8496, 0.3171, 0.1398], ["Mo", 0.3472, 0.9839, 0.0692], ["Te", 0.015, 0.6516, 0.999], ["Te", 0.0154, 0.6514, 0.1422], ["Mo", 0.1803, 0.1489, 0.0708], ["Te", 0.8475, 0.8172, 0.9992], ["Te", 0.8476, 0.8176, 0.1421], ["Mo", 0.347, 0.4837, 0.0708], ["Te", 0.0154, 0.1491, 0.999], ["Te", 0.0138, 0.1511, 0.1419], ["Mo", 0.5141, 0.8196, 0.0699], ["Te", 0.1824, 0.4848, 0.9985], ["Te", 0.1797, 0.4835, 0.1416], ["Mo", 0.515, 0.3164, 0.0701], ["Te", 0.1801, 0.9836, 0.9985], ["Te", 0.1817, 0.9832, 0.1423], ["Mo", 0.6812, 0.6511, 0.0705], ["Te", 0.3473, 0.3165, 0.9995], ["Te", 0.3475, 0.315, 0.1416], ["Mo", 0.8472, 0.9841, 0.0706], ["Te", 0.5137, 0.6505, 0.9995], ["Te", 0.5139, 0.6534, 0.1411], ["Mo", 0.6815, 0.1506, 0.0688], ["Te", 0.3473, 0.8172, 0.9981], ["Te", 0.3473, 0.8191, 0.1413], ["Mo", 0.8489, 0.4856, 0.0704], ["Te", 0.514, 0.1505, 0.9975], ["Te", 0.5153, 0.1484, 0.1401], ["Mo", 0.0147, 0.8179, 0.0707], ["Te", 0.6812, 0.4842, 0.9991], ["Te", 0.6818, 0.4837, 0.1416], ["Mo", 0.0156, 0.3175, 0.0693], ["Te", 0.6811, 0.9833, 0.9978], ["Te", 0.6809, 0.9854, 0.1417], ["Hf", 0.6541, 0.9589, 0.4785], ["O", 0.9207, 0.3057, 0.6012], ["Hf", 0.56, 0.9559, 0.3573], ["O", 0.9855, 0.6577, 0.5672], ["Hf", 0.3883, 0.2937, 0.2824], ["O", 0.0136, 0.2729, 0.401], ["O", 0.3673, 0.4477, 0.7496], ["O", 0.2655, 0.3612, 0.2728], ["O", 0.2431, 0.902, 0.6037], ["O", 0.2634, 0.1522, 0.6434], ["O", 0.4257, 0.5231, 0.6532], ["O", 0.0568, 0.5446, 0.2676], ["N", 0.1156, 0.0158, 0.5568], ["Hf", 0.2666, 0.6042, 0.6454], ["O", 0.1545, 0.9895, 0.7812], ["Hf", 0.5758, 0.499, 0.6285], ["O", 0.4227, 0.1406, 0.5662], ["O", 0.3578, 0.6647, 0.713], ["O", 0.5162, 0.4973, 0.2548], ["Si", 0.9568, 0.5865, 0.3654], ["Hf", 0.6135, 0.3094, 0.5303], ["Hf", 0.8732, 0.0795, 0.3824], ["O", 0.2931, 0.697, 0.4439], ["O", 0.2649, 0.1266, 0.3055], ["Si", 0.8742, 0.3499, 0.7457], ["Hf", 0.206, 0.5905, 0.5127], ["Hf", 0.0738, 0.2896, 0.6048], ["N", 0.7429, 0.0702, 0.6689], ["O", 0.9418, 0.9555, 0.7225], ["O", 0.966, 0.0961, 0.5912], ["O", 0.2747, 0.4917, 0.4692], ["O", 0.5034, 0.3849, 0.561], ["O", 0.2598, 0.3286, 0.5916], ["Hf", 0.2203, 0.8085, 0.4363], ["Hf", 0.1613, 0.0931, 0.37], ["N", 0.7227, 0.9619, 0.3325], ["N", 0.5396, 0.1541, 0.4762], ["Hf", 0.1673, 0.2989, 0.4534], ["O", 0.4651, 0.343, 0.6761], ["N", 0.8147, 0.4135, 0.5591], ["N", 0.1168, 0.6844, 0.3711], ["Si", 0.938, 0.412, 0.2859], ["Hf", 0.4053, 0.9508, 0.5712], ["O", 0.2389, 0.2882, 0.3819], ["Si", 0.6058, 0.9046, 0.794], ["N", 0.6882, 0.0952, 0.4122], ["O", 0.4071, 0.0886, 0.7225], ["Hf", 0.3121, 0.9714, 0.7793], ["Hf", 0.1153, 0.8392, 0.5486], ["O", 0.4845, 0.3658, 0.3484], ["N", 0.1026, 0.899, 0.3812], ["O", 0.514, 0.5772, 0.4582], ["O", 0.9494, 0.7564, 0.7552], ["O", 0.6604, 0.6222, 0.7], ["Hf", 0.5553, 0.9346, 0.6772], ["Hf", 0.5022, 0.6424, 0.7227], ["O", 0.0818, 0.1001, 0.4485], ["O", 0.0801, 0.1844, 0.6745], ["O", 0.0428, 0.2666, 0.5188], ["O", 0.5019, 0.8826, 0.5274], ["O", 0.1226, 0.6238, 0.6687], ["O", 0.4014, 0.8026, 0.6207], ["Hf", 0.8803, 0.2966, 0.5168], ["O", 0.2814, 0.9805, 0.488], ["O", 0.8881, 0.846, 0.6171], ["O", 0.7995, 0.3475, 0.2587], ["Hf", 0.127, 0.3301, 0.3325], ["O", 0.7592, 0.6081, 0.6114], ["O", 0.9015, 0.4445, 0.346], ["N", 0.5747, 0.623, 0.5677], ["O", 0.3516, 0.603, 0.5621], ["N", 0.3073, 0.2945, 0.4937], ["O", 0.942, 0.6906, 0.3249], ["O", 0.8693, 0.9045, 0.3911], ["O", 0.8445, 0.0508, 0.466], ["O", 0.7423, 0.7102, 0.2924], ["O", 0.0835, 0.8927, 0.6818], ["O", 0.7497, 0.2875, 0.7852], ["O", 0.9123, 0.6052, 0.6766], ["N", 0.923, 0.2429, 0.7583], ["O", 0.7517, 0.6066, 0.4981], ["Hf", 0.0629, 0.021, 0.6361], ["Hf", 0.5309, 0.7621, 0.5799], ["O", 0.9751, 0.4929, 0.7656], ["O", 0.5698, 0.7597, 0.7864], ["N", 0.5781, 0.4011, 0.4528], ["O", 0.1156, 0.5109, 0.5839], ["Hf", 0.2869, 0.1852, 0.5554], ["O", 0.2315, 0.7677, 0.5222], ["O", 0.1799, 0.4179, 0.6652], ["Hf", 0.4024, 0.6499, 0.4015], ["N", 0.5271, 0.0546, 0.6308], ["Hf", 0.8855, 0.0933, 0.7154], ["Hf", 0.8421, 0.7182, 0.6786], ["O", 0.0276, 0.4963, 0.4858], ["N", 0.5503, 0.0605, 0.2937], ["Hf", 0.4089, 0.4764, 0.5239], ["O", 0.6208, 0.9886, 0.8464], ["N", 0.2547, 0.5268, 0.3421], ["Hf", 0.7655, 0.7366, 0.5559], ["N", 0.579, 0.8234, 0.4203], ["Hf", 0.2281, 0.6742, 0.301], ["O", 0.9799, 0.3077, 0.2903], ["O", 0.9016, 0.8527, 0.4979], ["Hf", 0.3862, 0.5523, 0.2822], ["O", 0.3734, 0.1668, 0.4119], ["O", 0.8426, 0.3585, 0.6818], ["Hf", 0.6884, 0.7947, 0.3603], ["Si", 0.5056, 0.3062, 0.4015], ["N", 0.8872, 0.2096, 0.8837], ["O", 0.5161, 0.9323, 0.7537], ["O", 0.5216, 0.2689, 0.2508], ["Si", 0.0978, 0.799, 0.3337], ["Si", 0.0397, 0.9079, 0.7421], ["Hf", 0.9207, 0.7875, 0.4252], ["Si", 0.6671, 0.2142, 0.4325], ["Hf", 0.0534, 0.6602, 0.7346], ["O", 0.7564, 0.9943, 0.7746], ["O", 0.0463, 0.7586, 0.4727], ["Si", 0.3982, 0.0677, 0.4481], ["O", 0.8812, 0.5904, 0.4171], ["Hf", 0.951, 0.5032, 0.62], ["O", 0.7233, 0.6653, 0.406], ["O", 0.2116, 0.7911, 0.7653], ["Hf", 0.635, 0.2463, 0.2952], ["Si", 0.6377, 0.5578, 0.4506], ["Hf", 0.4474, 0.1718, 0.6532], ["O", 0.5885, 0.7885, 0.6591], ["O", 0.3913, 0.9578, 0.4087], ["O", 0.515, 0.6428, 0.3396], ["O", 0.6108, 0.2616, 0.3785], ["O", 0.7048, 0.8672, 0.5413], ["O", 0.1914, 0.8223, 0.2853], ["Hf", 0.7262, 0.2028, 0.6243], ["Hf", 0.9724, 0.0397, 0.5148], ["Hf", 0.8948, 0.5451, 0.4969], ["O", 0.3364, 0.6579, 0.2452], ["O", 0.3951, 0.7813, 0.3462], ["O", 0.6221, 0.2975, 0.6202], ["N", 0.7746, 0.3399, 0.4659], ["Hf", 0.2931, 0.3366, 0.6768], ["O", 0.3954, 0.0073, 0.8476], ["O", 0.0294, 0.1178, 0.3352], ["O", 0.7257, 0.145, 0.5449], ["Hf", 0.7783, 0.1564, 0.8185], ["H", 0.4736, 0.0176, 0.2695], ["H", 0.5504, 0.499, 0.22], ["H", 0.8144, 0.6975, 0.2988], ["H", 0.6705, 0.6293, 0.2816], ["H", 0.3092, 0.4449, 0.7761], ["H", 0.9742, 0.2847, 0.8884], ["H", 0.8644, 0.1512, 0.9153], ["H", 0.4713, 0.0044, 0.8557]]}, "structure_after_r2scan": {"lattice_angstrom": [[12.271, 0.0, 0.0], [-6.135, 10.627, 0.0], [0.0, 0.0, 25.129]], "sites_fractional": [["Mo", 0.2003, 0.6427, 0.0668], ["Te", 0.8686, 0.3156, 0.9961], ["Te", 0.8679, 0.3095, 0.1377], ["Mo", 0.3647, 0.9773, 0.0646], ["Te", 0.033, 0.6438, 0.9959], ["Te", 0.0352, 0.6459, 0.1391], ["Mo", 0.1978, 0.1391, 0.0669], ["Te", 0.866, 0.809, 0.9956], ["Te", 0.8668, 0.81, 0.1385], ["Mo", 0.364, 0.4774, 0.0674], ["Te", 0.0335, 0.1422, 0.996], ["Te", 0.0319, 0.1424, 0.1384], ["Mo", 0.5344, 0.8144, 0.0657], ["Te", 0.2006, 0.4773, 0.9945], ["Te", 0.1978, 0.4763, 0.1392], ["Mo", 0.5357, 0.3104, 0.0674], ["Te", 0.198, 0.9763, 0.9934], ["Te", 0.2014, 0.9763, 0.139], ["Mo", 0.6995, 0.6422, 0.0671], ["Te", 0.3666, 0.3097, 0.9967], ["Te", 0.3639, 0.307, 0.137], ["Mo", 0.8643, 0.9756, 0.0668], ["Te", 0.5326, 0.6434, 0.9957], ["Te", 0.5331, 0.6482, 0.1369], ["Mo", 0.7023, 0.1424, 0.0653], ["Te", 0.3655, 0.8098, 0.9939], ["Te", 0.3669, 0.8139, 0.137], ["Mo", 0.8663, 0.4794, 0.0682], ["Te", 0.5352, 0.1451, 0.9941], ["Te", 0.5349, 0.1394, 0.136], ["Mo", 0.0352, 0.8121, 0.0669], ["Te", 0.7004, 0.477, 0.9955], ["Te", 0.6994, 0.477, 0.1399], ["Mo", 0.0356, 0.3116, 0.0664], ["Te", 0.7012, 0.9768, 0.9935], ["Te", 0.6999, 0.9779, 0.1387], ["Hf", 0.647, 0.9523, 0.477], ["O", 0.917, 0.3094, 0.6045], ["Hf", 0.5523, 0.9651, 0.3581], ["O", 0.9808, 0.6651, 0.5665], ["Hf", 0.3734, 0.2812, 0.265], ["O", 0.0111, 0.2783, 0.4022], ["O", 0.3617, 0.4508, 0.751], ["O", 0.2577, 0.3605, 0.2726], ["O", 0.2348, 0.9002, 0.603], ["O", 0.2603, 0.1519, 0.645], ["O", 0.4177, 0.5226, 0.6552], ["O", 0.0503, 0.5422, 0.2693], ["N", 0.115, 0.0238, 0.5581], ["Hf", 0.2642, 0.6038, 0.6467], ["O", 0.1374, 0.9897, 0.7877], ["Hf", 0.5705, 0.4976, 0.6297], ["O", 0.422, 0.1364, 0.5714], ["O", 0.3662, 0.681, 0.7119], ["O", 0.5049, 0.4904, 0.2516], ["Si", 0.951, 0.59, 0.3659], ["Hf", 0.6145, 0.2964, 0.5399], ["Hf", 0.872, 0.0855, 0.3836], ["O", 0.2857, 0.6958, 0.4432], ["O", 0.2519, 0.1278, 0.3], ["Si", 0.8718, 0.3526, 0.7501], ["Hf", 0.2026, 0.5946, 0.5131], ["Hf", 0.0667, 0.2861, 0.6058], ["N", 0.7336, 0.0635, 0.6724], ["O", 0.9274, 0.9456, 0.7227], ["O", 0.9592, 0.0943, 0.5929], ["O", 0.2685, 0.4915, 0.4711], ["O", 0.5013, 0.3802, 0.5615], ["O", 0.2539, 0.3263, 0.5936], ["Hf", 0.2167, 0.8115, 0.4352], ["Hf", 0.1642, 0.101, 0.3681], ["N", 0.7191, 0.9717, 0.3343], ["N", 0.5279, 0.1626, 0.477], ["Hf", 0.1614, 0.3005, 0.4537], ["O", 0.4577, 0.3436, 0.6782], ["N", 0.8148, 0.4245, 0.5623], ["N", 0.1112, 0.6873, 0.371], ["Si", 0.9271, 0.4117, 0.2876], ["Hf", 0.4035, 0.9509, 0.5764], ["O", 0.2369, 0.2945, 0.3828], ["Si", 0.6048, 0.9044, 0.7979], ["N", 0.6773, 0.0941, 0.4182], ["O", 0.3941, 0.0909, 0.7292], ["Hf", 0.2959, 0.9744, 0.7854], ["Hf", 0.1119, 0.847, 0.5457], ["O", 0.4906, 0.3334, 0.3296], ["N", 0.1003, 0.9049, 0.3801], ["O", 0.5129, 0.5905, 0.4604], ["O", 0.9422, 0.7548, 0.7568], ["O", 0.6543, 0.6215, 0.701], ["Hf", 0.5437, 0.9246, 0.6818], ["Hf", 0.4987, 0.6408, 0.7247], ["O", 0.0747, 0.1022, 0.4484], ["O", 0.0754, 0.1828, 0.6764], ["O", 0.0366, 0.2692, 0.5212], ["O", 0.5053, 0.8917, 0.5305], ["O", 0.1221, 0.622, 0.6743], ["O", 0.398, 0.8017, 0.6214], ["Hf", 0.8751, 0.3037, 0.5205], ["O", 0.2673, 0.9886, 0.4856], ["O", 0.8917, 0.8444, 0.6169], ["O", 0.7888, 0.3556, 0.2604], ["Hf", 0.1218, 0.3325, 0.3315], ["O", 0.7543, 0.6067, 0.6137], ["O", 0.8948, 0.4475, 0.3478], ["N", 0.57, 0.6198, 0.5701], ["O", 0.3483, 0.6054, 0.5622], ["N", 0.3009, 0.2951, 0.4954], ["O", 0.9361, 0.6959, 0.3262], ["O", 0.8644, 0.9114, 0.3917], ["O", 0.8389, 0.0548, 0.4694], ["O", 0.737, 0.7139, 0.2908], ["O", 0.0881, 0.903, 0.6869], ["O", 0.7506, 0.2907, 0.7912], ["O", 0.9165, 0.6157, 0.6774], ["N", 0.9163, 0.2414, 0.759], ["O", 0.7398, 0.603, 0.4967], ["Hf", 0.0616, 0.0214, 0.6375], ["Hf", 0.5301, 0.7622, 0.5811], ["O", 0.9731, 0.4956, 0.7697], ["O", 0.5669, 0.7591, 0.7882], ["N", 0.5625, 0.413, 0.4375], ["O", 0.1146, 0.5253, 0.5857], ["Hf", 0.2903, 0.1887, 0.5565], ["O", 0.2295, 0.7743, 0.5199], ["O", 0.173, 0.4174, 0.6656], ["Hf", 0.3964, 0.6522, 0.4003], ["N", 0.5177, 0.0506, 0.6398], ["Hf", 0.8787, 0.0899, 0.7177], ["Hf", 0.8367, 0.7208, 0.68], ["O", 0.0192, 0.4941, 0.4892], ["N", 0.5484, 0.0755, 0.2968], ["Hf", 0.4069, 0.4786, 0.5231], ["O", 0.6216, 0.9874, 0.8508], ["N", 0.2509, 0.5296, 0.3419], ["Hf", 0.7624, 0.7321, 0.556], ["N", 0.5725, 0.8237, 0.4191], ["Hf", 0.2228, 0.6755, 0.2995], ["O", 0.9663, 0.3051, 0.294], ["O", 0.9031, 0.854, 0.4985], ["Hf", 0.3815, 0.5508, 0.2817], ["O", 0.3667, 0.1683, 0.4065], ["O", 0.8385, 0.363, 0.6865], ["Hf", 0.6846, 0.8021, 0.3586], ["Si", 0.5012, 0.305, 0.3924], ["N", 0.9012, 0.201, 0.881], ["O", 0.5174, 0.9359, 0.7584], ["O", 0.5075, 0.2552, 0.2354], ["Si", 0.0936, 0.8025, 0.3331], ["Si", 0.0302, 0.9067, 0.7454], ["Hf", 0.9194, 0.794, 0.4234], ["Si", 0.6578, 0.2168, 0.4351], ["Hf", 0.0496, 0.6614, 0.7376], ["O", 0.7553, 0.9935, 0.7781], ["O", 0.0419, 0.7585, 0.4709], ["Si", 0.3893, 0.0738, 0.4478], ["O", 0.874, 0.593, 0.4172], ["Hf", 0.9513, 0.5144, 0.6211], ["O", 0.7234, 0.6782, 0.4055], ["O", 0.2055, 0.7966, 0.7683], ["Hf", 0.6163, 0.2606, 0.2921], ["Si", 0.6316, 0.5646, 0.4463], ["Hf", 0.4388, 0.1697, 0.659], ["O", 0.588, 0.7874, 0.6589], ["O", 0.3879, 0.9626, 0.4106], ["O", 0.5111, 0.6454, 0.3387], ["O", 0.6095, 0.2588, 0.3792], ["O", 0.7015, 0.8608, 0.5411], ["O", 0.185, 0.8224, 0.2843], ["Hf", 0.7228, 0.205, 0.6342], ["Hf", 0.9692, 0.0407, 0.5155], ["Hf", 0.8882, 0.5496, 0.4972], ["O", 0.3342, 0.6588, 0.2459], ["O", 0.3906, 0.7872, 0.3466], ["O", 0.6173, 0.2965, 0.6272], ["N", 0.7639, 0.3424, 0.4708], ["Hf", 0.2862, 0.3362, 0.6781], ["O", 0.3829, 0.0069, 0.8527], ["O", 0.0273, 0.1233, 0.3361], ["O", 0.7048, 0.1696, 0.5531], ["Hf", 0.7766, 0.1547, 0.8219], ["H", 0.503, 0.0286, 0.2629], ["H", 0.5491, 0.5086, 0.218], ["H", 0.8113, 0.7045, 0.2968], ["H", 0.6666, 0.6305, 0.2823], ["H", 0.3127, 0.4405, 0.7825], ["H", 0.9879, 0.2777, 0.884], ["H", 0.89, 0.1389, 0.9099], ["H", 0.4575, 0.0035, 0.8623]]}, "definitions": "The barrier for holes is the channel's valence edge less the insulator's, and that for electrons is the insulator's conduction edge less the channel's. By our own rule, the glass's valence edge passes over one filled level for every 20 anions, which in oxides usually puts it 0.2 to 0.7 eV under the highest, and with nitrogen can put it further. Its conduction edge passes over up to as many empty levels that are spread over fewer than ten atoms.", "run_times": ["r²SCAN and HSE06 on the channel in our DFT code, 2 runs (3 to 12 atoms): 17 to 235 s each on 16 vCPUs (AMD EPYC, Intel Xeon).", "melt, quench and vibrations of the glass with PET-MAD, 6 runs (99 atoms): 924 to 2,653 s each on 4 vCPUs (AMD EPYC, Intel Xeon).", "r²SCAN relaxation of the glass in our DFT code, 6 runs (99 atoms): 152 to 981 s each on 16 vCPUs (AMD EPYC, Intel Xeon).", "levels of the glass in our DFT code, once with HSE06 and twice with dielectric-dependent PBE0, 6 runs (99 atoms): 371 to 793 s each on 16 vCPUs (AMD EPYC, Intel Xeon).", "melt and quench of the film with PET-MAD, 16 runs (153 atoms): 933 to 1,965 s each on 4 vCPUs (AMD EPYC, Intel Xeon).", "relaxation of the sheet on the film with PET-MAD and D3, 16 runs (189 atoms): 370 to 1,001 s each on 4 vCPUs (AMD EPYC, Intel Xeon).", "r²SCAN+rVV10 relaxation of the stack in our DFT code, 16 runs (189 atoms): 131 to 478 s each on 16 vCPUs (AMD EPYC, Intel Xeon)."]}